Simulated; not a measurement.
{"formula": "Sc2RhGe2", "space_group": "P4/mbm", "property": "electric field gradients and quadrupole couplings", "method": {"name": "r²SCAN", "program": "dft", "known_error": "In our tests on 74 crystals, 83 quadrupole couplings of various elements lay typically 10% from the measured ones, and within 25% four times in five, though small ones can be far off."}, "notes": ["The gradients are for atoms at rest. Vzz is the tensor's principal value of largest size. A coupling is the size of eQVzz/h, for the isotope's tabulated quadrupole moment Q (Stone, IAEA, INDC(NDS)-0833, 2021)."], "caution": "Some of these results are doubtful; see the notes after them.", "values": {"sites": {"Sc": {"Vzz_1e21_V_per_m2": -1.23, "asymmetry": 0.53, "Vzz_axis": "at right angles to c", "isotope": "45Sc", "quadrupole_coupling_size_MHz": 6.57, "highest_NQR_line_MHz": 1.37}, "Rh": {"Vzz_1e21_V_per_m2": -4.37, "asymmetry": 0.0}, "Ge": {"Vzz_1e21_V_per_m2": 8.45, "asymmetry": 0.72, "isotope": "73Ge", "quadrupole_coupling_size_MHz": 40.0, "highest_NQR_line_MHz": 6.38}}}, "structure": {"cell": {"a": 6.484, "c": 4.135}, "sites": [["Sc", "4g", 0.1712, 0.6712, 0], ["Rh", "2b", 0, 0, 0.5], ["Ge", "4h", 0.3623, 0.8623, 0.5]], "relaxed_in": "r²SCAN", "starting_structure": "a calculated one from the Open Quantum Materials Database"}, "ground_state": {"method": "r²SCAN", "program": "dft", "energy_above_hull_meV_per_atom": 11, "magnetic_order": "none"}, "notes_on_the_results": {"notes": ["At Rh and Ge, a coarser mesh of k-points may change the gradient by up to a quarter, or by 0.04 × 10²¹ V/m² where it is small."]}, "run_times": {"this_property": ["r²SCAN single point with electric field gradients (10 atoms, 2,268 k-points): 14 s on 16 vCPUs (AMD EPYC).", "r²SCAN single point with electric field gradients (10 atoms, 1,078 k-points): 26 s on 4 vCPUs (AMD EPYC).", "Together these used 5.5 vCPU-minutes."]}}